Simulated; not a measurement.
{"reaction": "AlH2(iPr) → AlH2 + iPr", "what": "Loss of iPr from dihydrido(isopropyl)aluminium as a radical, in the gas", "ligands": {"iPr": "isopropyl"}, "about": "Each species is calculated as one uncharged molecule in vacuum, in its lowest form found, whatever its form in a real solid, liquid or vapour. Molecules are chosen to fill series, and some have never been made.", "series": ["Loss of iPr from MH2(iPr) as a radical, in the gas", "Loss of X from AlH2X as a radical, in the gas", "Loss of iPr from Al(iPr)Z2 as a radical, in the gas"], "method": {"program": "Our DFT code, in Gaussian basis sets, with all electrons and scalar relativity (X2C).", "structures": "Shapes, conformers and spins were searched with the learned potential OrbMol-v2. The lowest few of each spin were then relaxed in PBE0-D3(BJ), which also gave the harmonic vibrations. That used x2c-TZVPPall on C and H, and the energies' basis on other atoms.", "energies": "Single points on those structures, each with a search for lower electronic states, in x2c-TZVPPall (quadruple zeta from K on) with added diffuse functions, and with no counterpoise correction. Open shells are unrestricted, and so is a singlet where that lowers it. Each species has the spin that is lowest in ωB97M-V, which is the main method. ωB97M(2) is a double hybrid.", "CCSD(T)": "On restricted Hartree–Fock orbitals, in x2c-TZVPPall, plus MP2's change on going to x2c-QZVPPall with added diffuse functions. Hf to Hg instead have cc-pwCVTZ-PP and cc-pwCVQZ-PP, with core potentials. The valence is correlated, with any shells just under it, and the rest is frozen. It isn't extrapolated to a complete basis.", "ωB97M-V in PySCF": "A repeat in a second code, PySCF, on the same structures, in def2-TZVPPD, which has core potentials beyond Kr and otherwise no relativity.", "thermal_terms": "An ideal gas at 1 bar, of rigid rotors with PBE0-D3(BJ)'s unscaled harmonic vibrations. The entropy of modes under about 100 cm⁻¹ is damped by Grimme's formula. Only one conformer counts, so entropies and free energies of floppy molecules are rough. All the methods share these terms, and the spin–orbit shift.", "charges_and_bond_orders": "Intrinsic charges and spin populations come from our DFT code's own form of intrinsic atomic orbitals, and bond orders are Wiberg–Mayer indices in similar orbitals.", "spin_orbit_coupling": "Only degenerate radicals' first-order lowering is counted, from their PBE0 orbitals, or for a free atom from our DFT code's built-in PBE atom."}, "check_against_measurements": "This reaction counts as unchecked, as the check had too few cases like it. On 36 measured main-group bond enthalpies (nearly all to H, halogens or alkyls, and none of them to Ga or In), ωB97M-V is off by a mean of 10 kJ/mol (3.1%), and passes the marks that were set beforehand.", "check_of_the_search": "Of 139 random reactions that were searched again, with 2.5 times the effort and other random starts, 0 of 263 species and 2 of 32 saddles came out over 4 kJ/mol lower. The largest fall in a barrier was 41 kJ/mol (13%). The reaction enthalpies moved by a mean of 0.1 kJ/mol (0.04%). That leaves out 1 whose repeat hadn't ended.", "products_less_reactants": {"enthalpy_at_298_K_kJ_per_mol": {"ωB97M-V": 305.5, "PBE0-D3(BJ)": 279.3, "r²SCAN-D4": 265.5, "ωB97M(2)": 304.6, "CCSD(T)": 299.2, "ωB97M-V in PySCF": 305.2}, "agreement": "The 6 values agree on its sign. They span 40 kJ/mol, or 13% of ωB97M-V's.", "its_parts_kJ_per_mol": {"ωB97M-V electronic energy": 319.4, "spin–orbit shift": 0.0, "PBE0-D3(BJ) zero-point energy": -18.8, "heating to 298 K": 4.9}, "PBE0-D3(BJ)_entropy_at_298_K_J_per_mol_K": 164, "ωB97M-V_Gibbs_energy_at_1_bar_kJ_per_mol": {"298 K": 257, "500 K": 223, "700 K": 190}, "D3(BJ)_dispersion's_part_of_PBE0's_value_kJ_per_mol": 7.4}, "the_broken_bond_in_PBE0-D3(BJ)": {"ligand": "iPr", "distances_Å": {"Al–C": 1.967}, "bond_order": 0.82, "relaxed_force_constant_N_per_m": 213, "ligand's_intrinsic_charge_e": -0.36, "ligand's_Bader_charge_e": -0.74, "electronic_energy_to_part_the_unrelaxed_fragments_kJ_per_mol": 333, "their_relaxation_afterwards_kJ_per_mol": {"the rest": 0, "the ligand": -41}}, "ceilings_on_the_rate": {"method": "A rough ceiling, as no path was searched: the equilibrium constant, times the rate at which the two products would rejoin if every collision of hard spheres 5 Å across did so, and at most kT/h. A barrier to rejoining, a change of spin or the need to line up makes the real rate lower, perhaps by powers of ten. It's the forward rate alone, in the high-pressure limit, so a small molecule at a reactor's pressure can be far slower, and a surface far faster. The rates aren't checked against measurements, and an error of 10 kJ/mol changes one 8-fold at 300 °C. The methods share their entropies, whose error can be tenfold too, and isn't in the spread.", "200 °C": {"log10_of_the_rate_per_s": {"ωB97M-V": -15.1, "PBE0-D3(BJ)": -12.2, "r²SCAN-D4": -10.7, "ωB97M(2)": -15.0, "CCSD(T)": -14.4}, "spread_across_methods_in_powers_of_ten": 4.4, "in_ωB97M-V": {"set_by": "the products' parting", "ΔH_kJ_per_mol": 305, "log10_of_the_prefactor_of_exp(−ΔH/RT)_per_s": 18.5}}, "300 °C": {"log10_of_the_rate_per_s": {"ωB97M-V": -9.3, "PBE0-D3(BJ)": -6.9, "r²SCAN-D4": -5.6, "ωB97M(2)": -9.2, "CCSD(T)": -8.7}, "spread_across_methods_in_powers_of_ten": 3.6, "in_ωB97M-V": {"set_by": "the products' parting", "ΔH_kJ_per_mol": 304, "log10_of_the_prefactor_of_exp(−ΔH/RT)_per_s": 18.4}}, "400 °C": {"log10_of_the_rate_per_s": {"ωB97M-V": -5.2, "PBE0-D3(BJ)": -3.2, "r²SCAN-D4": -2.1, "ωB97M(2)": -5.1, "CCSD(T)": -4.7}, "spread_across_methods_in_powers_of_ten": 3.1, "in_ωB97M-V": {"set_by": "the products' parting", "ΔH_kJ_per_mol": 303, "log10_of_the_prefactor_of_exp(−ΔH/RT)_per_s": 18.3}}}, "species": [{"species": "AlH2(iPr)", "name": "dihydrido(isopropyl)aluminium", "formula": "C3H9Al", "spin": "singlet", "starts_relaxed": {"by the learned potential": 24, "by DFT, until clearly higher": 2}, "in_PBE0-D3(BJ)": {"bonds_to_the_centre": [{"ligand": "H", "count": 2, "distances_Å": {"Al–H": 1.591}, "bond_order": 0.92, "relaxed_force_constant_N_per_m": 205, "ligand's_intrinsic_charge_e": -0.23}, {"ligand": "iPr", "count": 1, "distances_Å": {"Al–C": 1.967}, "bond_order": 0.82, "relaxed_force_constant_N_per_m": 213, "ligand's_intrinsic_charge_e": -0.36}], "angles_degrees": {"C–Al–H": [120], "H–Al–H": [119]}, "centre's_charge_e": {"intrinsic": 0.82, "Bader": 2.23}, "dipole_moment_D": 0.72, "highest_filled_level_eV": -7.17, "orbital_gap_eV": 5.76, "zero_point_energy_kJ_per_mol": 276.3, "entropy_at_298_K_J_per_mol_K": 336, "strongest_harmonic_infrared_bands_[cm⁻¹,km/mol]": [[512, 74], [615, 160], [784, 302], [1895, 441], [3017, 94]], "atoms_Å": "Al 0.000 0.000 0.000; H -0.735 -1.029 -0.966; H 1.218 0.859 -0.556; C -0.223 1.527 2.490; C -0.562 0.169 1.878; C -2.028 -0.197 2.104; H -0.806 2.330 2.029; H -0.449 1.549 3.562; H 0.831 1.786 2.370; H 0.050 -0.588 2.397; H -2.698 0.522 1.624; H -2.279 -0.199 3.171; H -2.276 -1.183 1.705"}}, {"species": "AlH2", "name": "aluminium dihydride", "formula": "H2Al", "spin": "doublet", "⟨S²⟩_in_ωB97M-V": 0.751, "starts_relaxed": {"by the learned potential": 8, "by DFT, until clearly higher": 3}, "in_PBE0-D3(BJ)": {"bonds_to_the_centre": [{"ligand": "H", "count": 2, "distances_Å": {"Al–H": 1.601}, "bond_order": 0.94, "relaxed_force_constant_N_per_m": 193, "ligand's_intrinsic_charge_e": -0.22}], "angles_degrees": {"H–Al–H": [118]}, "centre's_charge_e": {"intrinsic": 0.43, "Bader": 1.45}, "centre's_intrinsic_spin_population": 0.88, "dipole_moment_D": 0.42, "highest_filled_level_eV": -5.61, "orbital_gap_eV": 3.4, "zero_point_energy_kJ_per_mol": 26.5, "entropy_at_298_K_J_per_mol_K": 214, "strongest_harmonic_infrared_bands_[cm⁻¹,km/mol]": [[760, 200], [1815, 93], [1857, 324]], "atoms_Å": "Al 0.000 0.000 0.000; H -0.313 0.909 1.281; H 1.532 -0.259 -0.386"}}, {"species": "iPr", "name": "isopropyl radical", "formula": "C3H7", "smiles": "C[CH]C", "spin": "doublet", "⟨S²⟩_in_ωB97M-V": 0.754}], "run_times": ["search over shapes, conformers and spins, with the learned potential OrbMol-v2, 3 runs (3 to 13 atoms): 12 to 43 s each on 4 vCPUs (AMD EPYC, Intel Xeon).", "PBE0-D3(BJ) relaxations and vibrations, in our DFT code, 3 runs (3 to 13 atoms): 15 to 109 s each on 4 vCPUs (AMD EPYC).", "single points in four functionals, with PBE0's charges and bond orders, in our DFT code, 3 runs (3 to 13 atoms): 10 to 101 s each on 4 vCPUs (AMD EPYC).", "CCSD(T) in a triple-zeta basis, and MP2 in a quadruple-zeta one, in our DFT code (13 atoms): 26 s on 16 vCPUs (AMD EPYC).", "CCSD(T) in a triple-zeta basis, and MP2 in a quadruple-zeta one, in our DFT code (3 atoms): 10 s on 4 vCPUs (AMD EPYC).", "CCSD(T) in a triple-zeta basis, and MP2 in a quadruple-zeta one, in our DFT code (10 atoms): 24 s on 8 vCPUs (AMD EPYC).", "PBE0-D3(BJ) single points of the two unrelaxed fragments, in our DFT code (3 atoms): 6 s on 4 vCPUs (AMD EPYC)."]}